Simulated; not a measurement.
{"formula": "Nb3BrCl7", "space_group": "Cm", "property": "magnetic ground state among collinear orders", "method": {"name": "r²SCAN+rVV10", "program": "dft", "known_error": "On insulators without a U in our tests, it told rightly whether a magnet has a net moment or is an antiferromagnet in 124 of 135, missed measured ordered moments by 0.4 μB on average, and gave an order to 9 of 22 that really have none. Its competing phases and elements may have used any of our builds. Put on one zero, their energies agreed within 0.13 meV per atom in nine of ten, but about one magnetic run in fifty ended in another state."}, "notes": ["The moments are spins alone, and a site's is that within a sphere whose radius is about 0.4 of its atom's shortest bond.", "A label such as Nb1 counts that element's sites, in the structure's order."], "caution": "Some of these results are doubtful; see the notes after them.", "values": {"magnetic_order": "ferromagnetic", "kind_of_order_is_decided_in_this_method": false, "net_moment_μB_per_formula_unit": 1.0, "magnetisation_T": 0.046, "site_moments_μB": {"Nb1": 0.18, "Nb2": 0.18, "Cl1": 0.03, "Cl4": 0.03}, "list_of_orders": [{"order": "spins opposed in none of the Nb1–Nb2 pairs at 3.96 Å, all of the Nb2–Nb2 pairs at 6.37 Å and all of the Nb1–Nb2 pairs at 7.26 Å", "energy_meV_per_magnetic_atom": -0.1}, {"order": "parallel spins", "energy_meV_per_magnetic_atom": 0}, {"order": "spins opposed in half of the Nb1–Nb2 pairs at 3.96 Å, half of the Nb2–Nb2 pairs at 6.37 Å and none of the Nb1–Nb2 pairs at 7.26 Å", "energy_meV_per_magnetic_atom": 0.5}]}, "structure": {"cell": {"a": 11.736, "b": 6.776, "c": 8.5, "beta": 131.79}, "sites": [["Nb", "2a", 0, 0, 0], ["Nb", "4b", 0.2089, 0.2073, 0.0024], ["Br", "2a", -0.0115, 0, 0.6874], ["Cl", "2a", 0.4291, 0, 0.2628], ["Cl", "2a", 0.5364, 0, 0.7922], ["Cl", "2a", 0.9095, 0, 0.2148], ["Cl", "4b", 0.1796, 0.2468, 0.2588], ["Cl", "4b", 0.2872, 0.2478, 0.7893]], "relaxed_in": "r²SCAN+rVV10", "starting_structure": "a calculated one from the Alexandria database"}, "ground_state": {"method": "r²SCAN+rVV10", "program": "dft", "energy_above_hull_meV_per_atom": 6}, "notes_on_the_results": {"notes": ["By their coarse meshes of k-points, the list's energies can be several meV off.", "The magnetic order is undecided, since the lowest states are too close to rank with confidence. One of them has opposed spins and no net moment, and the values are for another.", "No state is clearly lower than this one, of those found from 18 collinear starts. The list's distances and energies, per Nb, are from rougher runs with fewer k-points, on the structure relaxed from parallel spins. With the full k-points, and relaxed only where that promised a gain, the best other state lies 0.1 meV per Nb lower. That is so slight that parallel spins are shown by convention. The gap depends on the order: in r²SCAN+rVV10 and on the same k-points, another state, with opposed spins and no net moment, has a gap that is 0.12 eV wider. The list leaves out further states, from +0.5 up.", "In r²SCAN+rVV10, a gap as narrow as this crystal's is often half the real one, or less."]}}